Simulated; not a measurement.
{"formula": "Mg2AuZn", "space_group": "P2_1/m", "property": "optical response and colour of a metal", "method": {"name": "r²SCAN", "program": "dft", "known_error": "In our tests on 21 metals, its reflectance near 633 nm missed the measured one by 4 percentage points in the median, but by 19 to 28 in copper, TiN and AuAl₂, and in an earlier test by 38 in VN."}, "notes": ["The spectrum is that of independent particles, without local fields or spin–orbit coupling. The free electrons' damping isn't calculated, but taken as 0.1 eV. The transitions between bands are smeared by 0.1 eV, and their lifetimes, which would smooth peaks and dips, are left out.", "A reflectance is a flat surface's at normal incidence, and the colour is that of its mirror reflection in daylight. They and ε are means over polarisations. The film is free-standing and has that mean ε, and the sunlight is AM1.5G. The sphere is far smaller than the wavelength, and a value for a range is a mean over photon energy.", "r²SCAN puts the filled d bands of Au too high, so any transitions from them begin too low, in a true metal by some tenths of an eV.", "The lowest plasmon is taken as the first energy at which ε₁ rises through zero with an ε₂ under 2, or under 5 if that zero is sharp. The strongest peak of energy loss can lie far higher. Over 8 eV ε₁ often grazes zero, so the plasmon can be many eV wide, and another zero could have counted. Its energy hasn't been tested against measurement."], "caution": "The crystal's structure or ground state is in some doubt; see the notes after the results.", "structure": {"cell": {"a": 5.473, "b": 4.417, "c": 6.231, "beta": 107.07}, "sites": [["Mg", "2e", 0.1601, 0.25, 0.4164], ["Mg", "2e", 0.1991, 0.25, 0.9203], ["Au", "2e", 0.6332, 0.25, 0.2975], ["Zn", "2e", 0.6478, 0.25, 0.7674]], "relaxed_in": "r²SCAN", "starting_structure": "a calculated one from the Alexandria database"}, "values": {"unscreened_plasma_energy_of_free_electrons_eV": 6.71, "least_unscreened_plasma_energy_over_polarisations_eV": 5.97, "polarisation_of_plasmon_and_onset": "in the direction in which the crystal conducts best", "lowest_plasmon_eV": 9.95, "interband_onset_eV": null, "reflectance_percent": {"450 nm": 72, "550 nm": 74, "633 nm": 74, "650 nm": 74}, "permittivity_at_633_nm": {"ε1": -16, "ε2": 18}, "interband_ε2": {"0.5 eV": 83, "0.75 eV": 59, "1 eV": 41, "1.25 eV": 36, "1.5 eV": 24, "2 eV": 18, "3 eV": 8.5, "5 eV": 2.7}, "plasmonic_quality_−ε1/ε2_at_633_nm": 0.89, "colour_CIELAB": {"L*": 88, "a*": 1, "b*": 1, "C*": 1}, "sunlight_absorbed_by_an_opaque_piece_percent": 23, "daylight_through_a_10_nm_film_percent": 22, "width_of_hyperbolic_range_eV": 0.0, "absorption_of_a_small_sphere_in_water_um2_per_um3": {"400 to 700 nm": 13, "700 to 1350 nm": 2.7}, "mean_interband_ε2_from_800_to_2500_nm": 46}, "ground_state": {"method": "r²SCAN", "program": "dft", "energy_above_hull_meV_per_atom": 31, "magnetic_order": "none"}, "notes_on_the_results": {"notes": ["The free electrons' plasma energy is 6.71 eV (7.9 along b, 6.1 nearly perpendicular to the ab plane and 6.0 at 4° from a). The plasmon is given for light polarised in the direction in which the crystal conducts best. With the transitions between bands, the lowest plasmon lies at 9.95 eV, where that polarisation's ε₁ rises through zero and ε₂, with the free electrons' part, is 1.3.", "For light polarised in the direction in which the crystal conducts best, the ε₂ of the transitions between bands is already over 1 at 0.3 eV, the lowest energy that is looked at, so no onset is given. A clear window, in which it stays under 1 just above the plasmon, is looked for only where the plasmon lies under 5 eV.", "At 633 nm, by axis, ε is −25 + 22i along c, −17 + 10i along b and −7.6 + 23i perpendicular to the bc plane. Depending on the polarisation, the reflectance runs from 63 to 79%, a contrast of 16 points.", "The absorption of a small sphere of it in water has no strong, clear peak between 0.5 and 5 eV, but rises to 190 μm² per μm³ by 5 eV. The sphere's plasmon needs ε₁ near −3.5 and a small ε₂.", "The remaining notes are on the crystal's structure and ground state.", "Another structure of this formula, one built by analogy with a form of Mg₂CuZn, in space group Cmcm, lies 26 meV per atom below the crystal."]}, "run_times": {"this_property": ["r²SCAN single point with independent-particle optics (8 atoms, 420 k-points, 210-point k-mesh for the optics, 96 bands, k·p interpolation between the k-points): 95 s on 4 vCPUs (AMD EPYC)."]}}